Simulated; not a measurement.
{"formula": "CoNi5Pt2", "space_group": "I4/mmm", "property": "magnetic ground state among collinear orders", "method": {"name": "r²SCAN", "program": "dft", "known_error": "On metals of V to Ni other than oxides and halides in our tests, it told rightly whether a magnet has a net moment or is an antiferromagnet in 82 of 96, made strong magnets' net moments 14% too large on average, and gave moments to 13 of 22 that have no magnetic order. Its competing phases and elements may have used any of our builds. Put on one zero, their energies agreed within 0.13 meV per atom in nine of ten, but about one magnetic run in fifty ended in another state."}, "notes": ["The moments are spins alone, and a site's is that within a sphere whose radius is about 0.4 of its atom's shortest bond.", "A label such as Ni1 counts that element's sites, in the structure's order.", "The values with spin–orbit coupling rest on a further run, with no atom moved and the spins started along c. All the others leave it out.", "Moments that are too large can reverse the polarisation's sign, as they do in iron.", "r²SCAN puts the magnetic metals Cr, Fe and Co too low in energy beside many of their compounds, so one that has been made can seem unstable, most of all where that element is among its competing phases.", "In our tests r²SCAN made most magnetic metals' net moments too large, a few by over half. A weak moment can be several times too large, and even a large one may not be real."], "caution": "Some of these results are doubtful; see the notes after them.", "structure": {"cell": {"a": 3.745, "c": 13.607}, "sites": [["Co", "2a", 0, 0, 0], ["Ni", "2b", 0, 0, 0.5], ["Ni", "8g", 0, 0.5, 0.1145], ["Pt", "4e", 0, 0, 0.2503]], "relaxed_in": "r²SCAN", "starting_structure": "a calculated one from the Alexandria database"}, "values": {"magnetic_order": "ferromagnetic", "kind_of_order_is_decided_in_this_method": true, "net_moment_μB_per_formula_unit": 6.3, "magnetisation_T": 0.77, "site_moments_μB": {"Co": 2.16, "Ni1": 0.8, "Ni2": 0.82, "Pt": 0.26}, "spin_polarisation_at_fermi_level_percent": -65, "with_spin_orbit": {"sizes_of_spin_moments_μB": {"Co": 2.16, "Ni": 0.81, "Pt": 0.25}, "net_spin_moment_μB_per_formula_unit": 6.24}, "without_it_on_the_same_k_points": {"sizes_of_spin_moments_μB": {"Co": 2.16, "Ni": 0.83, "Pt": 0.26}, "net_spin_moment_μB_per_formula_unit": 6.35}, "list_of_orders": [{"order": "parallel spins", "energy_meV_per_magnetic_atom": 0}, {"order": "spins opposed in none of the Co–Ni2 pairs at 2.43 Å, none of the Ni2–Ni2 pairs at 3.11 Å and all at 3.68 Å", "energy_meV_per_magnetic_atom": 9.4}, {"order": "spins opposed in 1/4 of the Co–Ni2 pairs at 2.43 Å, none of the Ni2–Ni2 pairs at 3.11 Å and none at 3.68 Å (0.4 to 0.7 μB on Ni)", "energy_meV_per_magnetic_atom": 81}, {"order": "spins opposed in all of the Co–Ni2 pairs at 2.43 Å, none of the Ni2–Ni2 pairs at 3.11 Å and none at 3.68 Å (1.6 μB on Co and 0.6 μB on Ni)", "energy_meV_per_magnetic_atom": 122}]}, "ground_state": {"method": "r²SCAN", "program": "dft", "energy_above_hull_meV_per_atom": 57}, "notes_on_the_results": {"notes": ["By their coarse meshes of k-points, the list's energies can be several meV off.", "The polarisation is averaged over about 0.1 eV, and is negative since it favours the minority spin.", "This is the lowest state found from 20 collinear starts. The list's distances and energies, per Co or Ni atom, are from rougher runs with fewer k-points, on the structure relaxed from parallel spins. With the two compared states relaxed and with the full k-points, the best other state lies 9.4 meV per Co or Ni atom higher. The list leaves out further states, from +101 up."]}}